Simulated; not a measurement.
{"formula": "WCo3", "space_group": "P6_3/mmc", "property": "dilute substitutional solute", "of": {"solute": "Mn"}, "method": {"name": "r²SCAN supercell, relaxed in a fixed cell and corrected for its strain", "program": "dft", "known_error": "In pure non-magnetic metals, plain r²SCAN missed 22 measured heats of solution by 0.13 eV on average and up to 0.5, 32 changes of volume by 0.6 Å³ and up to 3.8, with transition metals' the worst, and 18 bindings with a vacancy by 0.07 eV and up to 0.2, and all three heats at saturation were 0.3 to 0.7 eV too high; no compound was checked; no magnet was checked in this functional."}, "notes": ["One atom of Mn took the place of one of Co or W in an antiferromagnetic supercell of 64 atoms that repeats every 9.7 Å, and the atoms were relaxed in the fixed cell. Each of three unlike sites was calculated.", "The values leave out spin–orbit coupling.", "The remaining notes are on the crystal's structure and ground state.", "r²SCAN puts the magnetic metals Cr, Fe and Co too low in energy beside many of their compounds, so one that has been made can seem unstable, most of all where that element is among its competing phases.", "A non-collinear magnetic order, of which none was calculated, may be lower.", "r²SCAN can give a metal moments that are too large, or that the real one lacks, and can choose the wrong order."], "caution": "The crystal's structure or ground state is in some doubt; see the notes after the results.", "values": {"replaces": "Co", "heat_of_solution_from_its_element_eV": 0.3, "chemical_potential_of_the_replaced_atom_for_that_heat_from_its_element_eV": 0.0, "heat_of_solution_at_saturation_eV": 0.75, "change_of_volume_Å3_per_solute_atom": 3.1, "solute_moment_μB": 2.9}, "structure": {"cell": {"a": 5.071, "c": 4.131}, "sites": [["W", "2c", "1/3", "2/3", 0.25], ["Co", "6h", 0.8373, 0.6746, 0.25]], "relaxed_in": "r²SCAN", "starting_structure": "a measured one from the Crystallography Open Database"}, "ground_state": {"method": "r²SCAN", "program": "dft", "energy_above_hull_meV_per_atom": 88, "magnetic_order": "antiferromagnetic"}, "notes_on_the_results": {"notes": ["Its heat of solution on Co is 0.30 eV, counted from antiferromagnetic δ-Mn (space group Im-3m, lower in r²SCAN than its usual form). By these energies the host lies above a mixture of other phases, and so can't grow in equilibrium. The conditions that those would set stand in for its growth, with a chemical potential, counted from the element at 0 K, of 0.00 eV for Co. The heat would be 0.33 eV on Co and 0.64 eV on W. At saturation the heat on Co is 0.75 eV, with chemical potentials, counted from the elements at 0 K, of −0.45 eV for Mn and 0.00 eV for Co, in equilibrium with elemental Co and solid MnCo₂ from our own calculations. That heat depends on how stable solid MnCo₂ really is, for which only a predicted structure was used. The higher the heat at saturation, the less dissolves. The host lies 88 meV per atom above its competing phases of other formulas, and is taken as level with them for the chemical potentials, which is a convention: setting them by the host and some of those phases could move a heat by many times that much.", "With the Mn on Co, relaxing moves the nearest atoms: 8 Co by between 0.04 Å inwards and 0.06 Å outwards; 4 W by 0.06 Å outwards. The Mn ends 0.16 Å off the site, and as nearest neighbours has 8 Co at 2.39 to 2.69 Å and 4 W at 2.62 to 2.69 Å. By the cell's stress and the host's bulk modulus, each atom of Mn would swell the crystal by 3.1 Å³, or 27% of a mean atom's volume. The Mn has a moment of 2.90 μB. A real solute's may fluctuate or be screened, which this calculation can't show, and its size and heat depend on it. The cell has a net moment of 2.26 μB, along the solute's.", "On Co the Mn would change the volume by +3.0 Å³, has a moment of 2.83 μB, and has 8 Co at 2.41 to 2.68 Å and 4 W at 2.57 to 2.67 Å. On W it would change the volume by −0.5 Å³, has a moment of 3.21 μB, and has 12 Co at 2.46 to 2.60 Å.", "No site between the atoms was calculated. Each cell was relaxed again after the Mn had been pushed 0.3 Å off its place, so that no symmetry could hold it. That gained no more than 0.02 eV. A lower form may still have been missed. Zero-point motion and the entropy of vibrations are left out.", "The remaining notes are on the crystal's structure and ground state.", "In its magnetic order, a distortion strains the crystal by up to 0.6% and shifts atoms by up to 0.01 Å, which is averaged out in the structure that is given."]}, "run_times": {"this_property": ["Choice of a supercell: 3 s on 16 vCPUs (AMD EPYC).", "r²SCAN single point, 9 runs (spin-polarised): from 26 s (16 atoms, 864 k-points) to 2.8 min (64 atoms, 3×3×3 k-mesh) on 16 vCPUs (AMD EPYC), summing to 15 min.", "r²SCAN single point, 3 runs (64 atoms, 6×6×6 k-mesh, spin-polarised): 5.7 to 6.2 min each on 32 vCPUs, summing to 18 min.", "r²SCAN relaxation in a fixed cell, 11 runs (64 atoms, 3×3×3 k-mesh, spin-polarised): from 2.4 min (4 steps) to 6.9 min (6 steps) on 16 vCPUs (AMD EPYC), summing to 47 min.", "Together these used 26 vCPU-hours.", "Its runs, timed or not, include those on the perfect crystal, but not any shared ones behind its elements' energies and its competing phases."]}}